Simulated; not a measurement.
{"formula": "NaBS2", "space_group": "R-3c", "property": "lattice thermal conductivity", "of": {"temperature_K": 600}, "method": {"name": "the phonons' Boltzmann equation with three-phonon, four-phonon and isotope scattering, and wave-like tunnelling between branches, on forces from r²SCAN", "program": "The DFT code, phono3py 4.13 and FourPhonon 1.3, with our own scripts for the force constants", "known_error": "In our tests near 300 K, some in PBEsol, crystals that were too anharmonic for this method or had imaginary modes came out at 0.3 to 4 times the measured value."}, "notes": ["An element's sites are numbered in the order in which the structure lists them.", "Wavevectors q are in the reciprocal axes of the conventional cell. After ≡ comes the shortest equivalent one.", "The remaining notes are on the crystal's structure and ground state.", "The gap in r²SCAN is typically 20 to 30% too narrow, by our tests."], "caution": "Some of these results are doubtful; see the notes after them.", "structure": {"cell": {"a": 15.09, "c": 7.475}, "sites": [["Na", "18e", 0.4624, 0, 0.25], ["B", "18e", 0.1182, 0, 0.25], ["S", "18e", 0.2354, 0, 0.25], ["S", "18e", 0.8764, 0, 0.25]], "relaxed_in": "r²SCAN", "starting_structure": "a measured one from the Crystallography Open Database"}, "values": {"conductivity_W_per_m_K": null}, "ground_state": {"method": "r²SCAN", "program": "dft", "energy_above_hull_meV_per_atom": 3, "magnetic_order": "none"}, "notes_on_the_results": {"notes": ["The conductivity isn't settled, since at 600 K the calculated widths of its phonons are on average 25.5% of their frequencies, counting none as over 100%, and we trust this perturbation theory only up to 8%. Without four-phonon scattering, whose calculated rates are unsure once they are so high, the mean width would be 11.6%. The fitted force constants give no imaginary phonon.", "The solution itself came to 0.46 W/(m K), as a mean over directions. That and the figures below may be far off, and count as no values. In our tests, crystals that were too anharmonic mostly came out at 0.4 to 0.9 times their measured conductivities, but CuI at 4 times. The force constants were fitted to the forces in 58 randomly displaced supercells, with Born charges found by perturbation theory with r²SCAN.", "By direction, the solution came to 0.56 W/(m K) in the plane of a and b, and 0.24 along c.", "The heat capacity is 1.87 MJ/(m³ K). In displacements as large as classical thermal motion's, the cubic forces are 25% of the harmonic ones. The strongest bonds set that figure, which says little of a loosely held atom. Over all the modes, most of which carry little heat, the phonons' widths are on average 25.5% of their frequencies, and would be 11.6% without four-phonon scattering. Four-phonon collisions make 32% of the scattering of those that carry the heat.", "Half of the heat is carried by phonons below 33 cm⁻¹, and nine tenths below 98, in a spectrum that reaches 966 and whose widest gap runs from 483 to 803. Half is carried by free paths of over 2.5 nm, in modes that hold 0.59% of the heat capacity. Half is carried by phonons that are faster than 1.9 km/s, and half by those that live longer than 1.1 ps. These medians follow whichever modes still carry the heat, so more scattering can raise them. Those figures are of the mean over directions. In the worst one, half of the heat is carried by modes that hold 0.38% of the heat capacity, and the carriers' velocities have a median component that way of 1.3 km/s, and their lifetimes a median of 1.3 ps. In the best, those are 0.32%, 1.5 km/s and 1.0 ps.", "By frequency, in steps of 25 cm⁻¹ from zero, the shares of the heat are 34, 40, 14, 3, 2, 2, 1, 0, 0 and 1%, with 4% above 250. By branch, counted from the lowest at each wavevector, the first 6 carry 27, 28, 20, 5, 2 and 3%, and the other 66 together 15%.", "These are the 8 modes with the largest shares of the heat on this mesh of 243 wavevectors, each with its number of equivalent wavevectors, its frequency, speed and lifetime, and their joint share: branch 2 at q = (1/3, 0, 0), ×6, 17 cm⁻¹, 2.4 km/s, 2.7 ps, 5.7%; branch 3 at q = (1/3, 0, 0), ×6, 33 cm⁻¹, 3.3 km/s, 1.4 ps, 5.5%; branch 1 at q = (1/3, 0, 0), ×6, 16 cm⁻¹, 1.9 km/s, 3.0 ps, 3.9%; branch 3 at q = (0, 0, 1/9), ×2, 18 cm⁻¹, 3.7 km/s, 4.3 ps, 3.7%; branch 1 at q = (1/3, 0, 1/9), ×6, 18 cm⁻¹, 2.3 km/s, 2.2 ps, 3.4%; branch 2 at q = (1/3, 0, 1/9), ×6, 19 cm⁻¹, 2.0 km/s, 3.0 ps, 3.3%; branch 1 at q = (0, 1/3, 1/9), ×6, 20 cm⁻¹, 2.3 km/s, 2.0 ps, 3.1%; branch 3 at q = (0, 1/3, 1/9), ×6, 36 cm⁻¹, 3.0 km/s, 1.1 ps, 2.9%. The modes nearest Γ also stand for the longer waves that the mesh misses, so their shares, and those of the lowest frequencies, depend on the mesh. The four-phonon rates are sampled at random, so the lifetime and share of a mode that is scattered mostly that way can be far off.", "It would be 16% higher without four-phonon scattering, 1% higher with one isotope of each element, and the same by relaxation times. Tunnelling between modes gives 74% of it, or 0.34 W/(m K), which is left out of the shares of the heat above. Our own correction for the longest sound waves, which phono3py's mesh samples poorly, gives 4% of the conductivity. In grains of 100 nm, whose walls scatter every phonon, it is 0.45 W/(m K), or 98% as much. That includes 0.34 W/(m K) of tunnelling, which was calculated again with the walls' scattering added to the modes' widths. Of the heat in those grains, tunnelling aside, half is carried below 33 cm⁻¹ and nine tenths below 103, and the lowest three branches carry 74%. With tunnelling, the conductivity within such a grain is 0.56 W/(m K) along a, 0.56 along b and 0.23 along c. Tunnelling isn't calculated again for the mean values without four-phonon scattering and with one isotope of each element, but is held at 0.34 W/(m K).", "By the fitted force constants, the lowest optical mode at Γ is 51 cm⁻¹, moving the atoms mostly perpendicular to c, with 64% of its kinetic energy on S (45% on S1 and 19% on S2) and 31% on Na; and the lowest mode of the waves that double the cell, at q = (0, 1/2, 1) ≡ (1/2, 1/2, 0), is 36 cm⁻¹, moving the atoms mostly along c, with 69% of its kinetic energy on S (41% on S1 and 29% on S2) and 26% on Na. Under 40 cm⁻¹ the fit can be off by tens of cm⁻¹, and can hide a weak instability. A mode can be low because its atoms are heavy, so these shares needn't show which atom is held most loosely.", "At 600 K its phonons are strongly damped. Heat then also shifts their frequencies, which is left out, and can change the value by a third or more. The widths and the four-phonon share may be too high, and the conductivity too low, since the crystal has stiff bonds, with phonons up to 966 cm⁻¹, and where such bonds swing, as in a molecular ion, this method can overstate four-phonon scattering.", "A separate calculation of its harmonic spectrum, by frozen waves, found no imaginary mode at its own wavevectors."]}, "run_times": {"this_property": ["Drawing of randomly displaced supercells: 2 s on 4 vCPUs (AMD EPYC).", "r²SCAN single point, 62 runs: from 8 s (96 atoms, 3 k-points) to 44 s (120 atoms, 12 k-points) on 16 vCPUs, summing to 17 min.", "r²SCAN DFPT permittivity and Born charges with their ground state (24 atoms, 32 k-points, further k-points of its own for the field's response): 36 s on 16 vCPUs (AMD EPYC).", "phono3py and FourPhonon, phonon Boltzmann transport with three-phonon scattering and randomly sampled four-phonon processes, after a fit of force constants to given forces (24 atoms, 243 three-phonon q-points): 3.6 min on 16 vCPUs (AMD EPYC).", "Together these used 5.8 vCPU-hours."]}}